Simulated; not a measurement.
{"formula": "Sc2Rh2Ga3Al", "space_group": "Cm", "property": "optical response and colour of a metal", "method": {"name": "r²SCAN", "program": "dft", "known_error": "In our tests on 21 metals, its reflectance near 633 nm missed the measured one by 4 percentage points in the median, but by 19 to 28 in copper, TiN and AuAl₂, and in an earlier test by 38 in VN."}, "notes": ["The spectrum is that of independent particles, without local fields or spin–orbit coupling. The free electrons' damping isn't calculated, but taken as 0.1 eV. The transitions between bands are smeared by 0.1 eV, and their lifetimes, which would smooth peaks and dips, are left out.", "A reflectance is a flat surface's at normal incidence, and the colour is that of its mirror reflection in daylight. They and ε are means over polarisations. The film is free-standing and has that mean ε, and the sunlight is AM1.5G. The sphere is far smaller than the wavelength, and a value for a range is a mean over photon energy.", "The lowest plasmon is taken as the first energy at which ε₁ rises through zero with an ε₂ under 2, or under 5 if that zero is sharp. The strongest peak of energy loss can lie far higher. Over 8 eV ε₁ often grazes zero, so the plasmon can be many eV wide, and another zero could have counted. Its energy hasn't been tested against measurement."], "values": {"unscreened_plasma_energy_of_free_electrons_eV": 4.72, "least_unscreened_plasma_energy_over_polarisations_eV": 4.41, "polarisation_of_plasmon_and_onset": "in the direction in which the crystal conducts best", "lowest_plasmon_eV": 15.58, "interband_onset_eV": null, "reflectance_percent": {"450 nm": 46, "550 nm": 49, "633 nm": 55, "650 nm": 56}, "permittivity_at_633_nm": {"ε1": -3.1, "ε2": 15}, "interband_ε2": {"0.5 eV": 55, "0.75 eV": 43, "1 eV": 26, "1.25 eV": 19, "1.5 eV": 21, "2 eV": 15, "3 eV": 13, "5 eV": 8.7}, "plasmonic_quality_−ε1/ε2_at_633_nm": 0.2, "colour_CIELAB": {"L*": 76, "a*": 5, "b*": 3, "C*": 6}, "sunlight_absorbed_by_an_opaque_piece_percent": 41, "daylight_through_a_10_nm_film_percent": 33, "width_of_hyperbolic_range_eV": 0.0, "absorption_of_a_small_sphere_in_water_um2_per_um3": {"400 to 700 nm": 18, "700 to 1350 nm": 6.0}, "mean_interband_ε2_from_800_to_2500_nm": 31}, "structure": {"cell": {"a": 9.573, "b": 4.187, "c": 6.635, "beta": 90.34}, "sites": [["Sc", "2a", 0, 0, 0], ["Sc", "2a", 0.1544, 0, 0.505], ["Rh", "2a", 0.2788, 0, 0.0001], ["Rh", "2a", 0.8704, 0, 0.5035], ["Ga", "2a", 0.442, 0, 0.6988], ["Ga", "2a", 0.442, 0, 0.3012], ["Ga", "2a", 0.7086, 0, 0.8015], ["Al", "2a", 0.7184, 0, 0.1975]], "relaxed_in": "r²SCAN", "starting_structure": "a calculated one from the Open Quantum Materials Database"}, "ground_state": {"method": "r²SCAN", "program": "dft", "energy_above_hull_meV_per_atom": 103, "magnetic_order": "none"}, "notes_on_the_results": {"notes": ["The free electrons' plasma energy is 4.72 eV (5.1 along b, 4.6 along a and 4.4 along c). The plasmon is given for light polarised in the direction in which the crystal conducts best. That polarisation's ε₁ first rises through zero at 2.61 eV, but with an ε₂ of 8.3 that is too damped to count as a plasmon. The lowest zero that is sharp, or has little loss, is the plasmon at 15.58 eV.", "For light polarised in the direction in which the crystal conducts best, the ε₂ of the transitions between bands is already over 1 at 0.3 eV, the lowest energy that is looked at, so no onset is given. A clear window, in which it stays under 1 just above the plasmon, is looked for only where the plasmon lies under 5 eV.", "At 633 nm, by axis, ε is −6.6 + 12i along b, −3.5 + 14i along c and 0.75 + 19i along a. Depending on the polarisation, the reflectance runs from 53 to 59%, a contrast of 7 points by the unrounded values.", "The absorption of a small sphere of it in water has no strong, clear peak between 0.5 and 5 eV, but rises to 57 μm² per μm³ by 5 eV. The sphere's plasmon needs ε₁ near −3.5 and a small ε₂.", "From 2.71 eV to 4.70 eV, ε₁ is negative for one polarisation and positive for another, and that is the widest of several such stretches. But to count as hyperbolic it has to be larger in size than ε₂ in both, and no such range is 0.05 eV wide. Within that stretch it comes nearest at 3.14 eV, where ε is −5.2 + 13i at 17° from a and 3.5 + 9.1i along b."]}, "run_times": {"this_property": ["r²SCAN single point with independent-particle optics (8 atoms, 540 k-points, 270-point k-mesh for the optics, 112 bands, k·p interpolation between the k-points): 4.2 min on 4 vCPUs (Intel Xeon)."]}}